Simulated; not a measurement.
{"formula": "PdCuAu2", "space_group": "Fm-3m", "property": "optical response and colour of a metal", "method": {"name": "r²SCAN", "program": "dft", "known_error": "In our tests on 21 metals, its reflectance near 633 nm missed the measured one by 4 percentage points in the median, but by 19 to 28 in copper, TiN and AuAl₂, and in an earlier test by 38 in VN."}, "notes": ["The spectrum is that of independent particles, without local fields or spin–orbit coupling. The free electrons' damping isn't calculated, but taken as 0.1 eV. The transitions between bands are smeared by 0.1 eV, and their lifetimes, which would smooth peaks and dips, are left out.", "A reflectance is a flat surface's at normal incidence, and the colour is that of its mirror reflection in daylight. They and ε are means over polarisations. The film is free-standing and has that mean ε, and the sunlight is AM1.5G. The sphere is far smaller than the wavelength, and a value for a range is a mean over photon energy.", "r²SCAN puts the filled d bands of Cu and Au too high, so any transitions from them begin too low, in a true metal by some tenths of an eV.", "The lowest plasmon is taken as the first energy at which ε₁ rises through zero with an ε₂ under 2, or under 5 if that zero is sharp."], "caution": "The crystal's structure or ground state is in some doubt; see the notes after the results.", "structure": {"cell": {"a": 6.286}, "sites": [["Pd", "4a", 0, 0, 0], ["Cu", "4b", 0.5, 0.5, 0.5], ["Au", "8c", 0.25, 0.25, 0.25]], "relaxed_in": "r²SCAN", "starting_structure": "a calculated one from the Alexandria database"}, "values": {"unscreened_plasma_energy_of_free_electrons_eV": 7.18, "lowest_plasmon_eV": null, "interband_onset_eV": null, "reflectance_percent": {"450 nm": 52, "550 nm": 60, "633 nm": 64, "650 nm": 64}, "permittivity_at_633_nm": {"ε1": -9.0, "ε2": 14}, "interband_ε2": {"0.5 eV": 31, "0.75 eV": 11, "1 eV": 13, "1.25 eV": 13, "1.5 eV": 14, "2 eV": 13, "3 eV": 8.5, "5 eV": 4.7}, "plasmonic_quality_−ε1/ε2_at_633_nm": 0.66, "colour_CIELAB": {"L*": 82, "a*": 1, "b*": 7, "C*": 8}, "sunlight_absorbed_by_an_opaque_piece_percent": 30, "daylight_through_a_10_nm_film_percent": 34, "absorption_of_a_small_sphere_in_water_um2_per_um3": {"400 to 700 nm": 24, "700 to 1350 nm": 5.0}, "mean_interband_ε2_from_800_to_2500_nm": 14}, "ground_state": {"method": "r²SCAN", "program": "dft", "energy_above_hull_meV_per_atom": 47, "magnetic_order": "none"}, "notes_on_the_results": {"notes": ["The mean ε₁ first rises through zero at 5.11 eV, but with an ε₂ of 4.6 that is too damped to count as a plasmon. With such a loss a zero counts only if its width is under a fifth of its energy, and this one's width is more than that energy. The mean ε has no plasmon up to 24 eV.", "The mean ε₂ of the transitions between bands is already over 1 at 0.3 eV, the lowest energy that is looked at, so no onset is given.", "The absorption of a small sphere of it in water has no strong, clear peak between 0.5 and 5 eV, but rises to 75 μm² per μm³ by 5 eV. The sphere's plasmon needs ε₁ near −3.5 and a small ε₂.", "The remaining notes are on the crystal's structure and ground state.", "Another structure of this formula, one from Alexandria in space group P4/mmm, lies 33 meV per atom below the crystal."]}, "run_times": {"this_property": ["r²SCAN single point with independent-particle optics (4 atoms, 1,024 k-points, 65 bands, k·p interpolation between the k-points): 57 s on 4 vCPUs (Intel Xeon)."]}}